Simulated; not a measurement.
{"material": "amorphous Al₀.₆Ca₀.₄O₁.₃ on Ge", "family": "amorphous insulators on silicon, germanium and other cubic channels", "design": {"channel": "Ge", "host": "Al", "guest": "Ca", "share": 0.4, "nitrogen": 0}, "what": "one periodic stack of amorphous Al₀.₆Ca₀.₄O₁.₃ and Ge(001), with two interfaces", "formula": "Al38Ca25Ge88O98", "method": "A stack is periodic, with two abrupt interfaces on Ge(001), and has no native oxide, interlayer, hydrogen or fixed charge. The insulator has just enough extra anions to take the electrons of the faces' cut bonds. The insulator was melted and quenched between the faces by the learned potential PET-MAD, with every mass set to 25 u, under restraints that keep the channel whole, its back bonds free of anions, the anions apart and the film unpolarised. Then r²SCAN relaxed it for up to about eight steps at one k-point, with the channel's inner planes held, and lined up the two sides by the potentials at their atoms. The insulator's edges are medians over 6 cells of the glass alone, which PET-MAD quenched and r²SCAN relaxed. They are from PBE0 with 1/ε∞ of exact exchange, in one snapshot of PET-MAD's zero-point and 300 K vibrations. The channel's edges are HSE06's at r²SCAN's lattice, with the valence edge raised as spin–orbit coupling raises r²SCAN's. The code is our DFT code, but for the channel's lattice and spin–orbit shift and the glass's ε∞, which are VASP's.", "check_against_measurements": {"summary": "This method failed its check, against internal photoemission from one group on 12 channels and photoemission from seven groups on silicon. Between channels, a change in the insulator's conduction edge over the channel's valence edge was 0.68 eV off (root mean square), where 0.5 was allowed and predicting no change gives 0.70. A change of insulator was 0.69 eV off for electrons, against 0.64, and 0.87 for holes, against 0.92. Without silica, both were about twice as far off as predicting no change. Against internal photoemission, the conduction edges of insulators other than silica lay 0.5 eV too low on silicon, on average, and 0.5 eV too high on germanium. Barriers for holes were 0.7 eV too high on average, and Al₂O₃'s and HfO₂'s on silicon 0.9 to 2.3 eV too high. Nine of the alloy channels weren't compared, SiGe among them. The channel's gap, which the barrier for electrons subtracts, is unchecked, as are the density, the permittivity and the bonds.", "properties": {}}, "caveats": ["The potential feels no long-range field, and it sets where the ions near the interface end up, and so the interface's dipole. Melting eight pairs again in r²SCAN moved their mean barriers by up to 0.7 eV, and the standard errors leave that out.", "A stack has a gap if r²SCAN gives it over 0.3 eV at its one k-point. The others are averaged in, and the mean is unsound if they are the majority.", "By our own rule, a cell is partly crystallised if its cations' strongest Bragg peak is over half a perfect crystal's. Glassy ones have 0.15 to 0.4 of it, and some lie between.", "The hybrid's gaps of these glasses can miss those of real films by about 2 eV either way. Silica's is 9.9 eV against a measured 8.9 (Afanas'ev and Stesmans, 2000)."], "against_photoemission": "This very pair wasn't compared. In the check's Al₂O₃ on Ge, the insulator's conduction edge over the channel's valence edge is 0.58 eV above one group's measured value, and the barrier for holes is 0.48 eV above what follows from that group's gap of the insulator. This design may miss by another amount.", "this_stack": {"electron_barrier_ev": 3.406, "hole_barrier_ev": 2.493, "r2scan_gap_at_one_k_point_ev": 0.108}, "mean_of_all_stacks": {"electron_barrier_ev": 3.037, "hole_barrier_ev": 2.862, "percent_with_a_gap": 80.0}, "partly_crystallised": false, "strongest_bragg_peak_of_the_cations": 0.177, "mean_atom_of_the_channel_faces": {"bonds_to_insulator_anions": 2.0, "bonds_to_insulator_cations": 0.0, "bonds_along_the_face": 0.125, "share_with_under_four_bonds": 0.0}, "largest_force_left_ev_angstrom": 0.116, "quench_ps": 13.8, "structure_from_learned_potential": {"lattice_angstrom": [[11.361, 0.0, 0.0], [0.0, 11.361, 0.0], [0.0, 0.0, 34.093]], "sites_fractional": [["Ge", 0.9957, 0.015, 0.4276], ["Ge", 0.293, 0.2647, 0.4124], ["Ge", 0.9755, 0.4845, 0.417], ["Ge", 0.2563, 0.7953, 0.4286], ["Ge", 0.4802, 0.9808, 0.4095], ["Ge", 0.7606, 0.2788, 0.4142], ["Ge", 0.4905, 0.4977, 0.4272], ["Ge", 0.7229, 0.7235, 0.4248], ["Ge", 0.1263, 0.3708, 0.3794], ["Ge", 0.3797, 0.1235, 0.368], ["Ge", 0.1224, 0.8921, 0.3806], ["Ge", 0.3632, 0.6334, 0.3863], ["Ge", 0.6165, 0.3912, 0.3755], ["Ge", 0.8717, 0.1226, 0.3793], ["Ge", 0.6244, 0.8588, 0.3767], ["Ge", 0.8729, 0.635, 0.3777], ["Ge", 0.9999, 0.2468, 0.336], ["Ge", 0.2451, 0.9991, 0.3328], ["Ge", 0.0039, 0.7575, 0.3369], ["Ge", 0.2482, 0.5032, 0.3381], ["Ge", 0.5073, 0.2553, 0.3323], ["Ge", 0.7476, 0.9967, 0.3361], ["Ge", 0.4925, 0.7406, 0.336], ["Ge", 0.7523, 0.5064, 0.3343], ["Ge", 0.125, 0.125, 0.2916], ["Ge", 0.375, 0.375, 0.2916], ["Ge", 0.125, 0.625, 0.2916], ["Ge", 0.375, 0.875, 0.2916], ["Ge", 0.625, 0.125, 0.2916], ["Ge", 0.875, 0.375, 0.2916], ["Ge", 0.625, 0.625, 0.2916], ["Ge", 0.875, 0.875, 0.2916], ["Ge", 0.0, 0.0, 0.2499], ["Ge", 0.25, 0.25, 0.2499], ["Ge", 0.0, 0.5, 0.2499], ["Ge", 0.25, 0.75, 0.2499], ["Ge", 0.5, 0.0, 0.2499], ["Ge", 0.75, 0.25, 0.2499], ["Ge", 0.5, 0.5, 0.2499], ["Ge", 0.75, 0.75, 0.2499], ["Ge", 0.125, 0.375, 0.2083], ["Ge", 0.375, 0.125, 0.2083], ["Ge", 0.125, 0.875, 0.2083], ["Ge", 0.375, 0.625, 0.2083], ["Ge", 0.625, 0.375, 0.2083], ["Ge", 0.875, 0.125, 0.2083], ["Ge", 0.625, 0.875, 0.2083], ["Ge", 0.875, 0.625, 0.2083], ["Ge", 0.0, 0.25, 0.1666], ["Ge", 0.25, 0.0, 0.1666], ["Ge", 0.0, 0.75, 0.1666], ["Ge", 0.25, 0.5, 0.1666], ["Ge", 0.5, 0.25, 0.1666], ["Ge", 0.75, 0.0, 0.1666], ["Ge", 0.5, 0.75, 0.1666], ["Ge", 0.75, 0.5, 0.1666], ["Ge", 0.125, 0.125, 0.125], ["Ge", 0.375, 0.375, 0.125], ["Ge", 0.125, 0.625, 0.125], ["Ge", 0.375, 0.875, 0.125], ["Ge", 0.625, 0.125, 0.125], ["Ge", 0.875, 0.375, 0.125], ["Ge", 0.625, 0.625, 0.125], ["Ge", 0.875, 0.875, 0.125], ["Ge", 0.0071, 0.9971, 0.083], ["Ge", 0.2559, 0.2457, 0.0836], ["Ge", 0.0031, 0.5021, 0.0834], ["Ge", 0.2538, 0.7489, 0.0814], ["Ge", 0.5026, 0.002, 0.0794], ["Ge", 0.7519, 0.2447, 0.0822], ["Ge", 0.5, 0.5018, 0.0853], ["Ge", 0.7504, 0.7518, 0.0866], ["Ge", 0.1395, 0.381, 0.0443], ["Ge", 0.3805, 0.1344, 0.0362], ["Ge", 0.1322, 0.8744, 0.0394], ["Ge", 0.3915, 0.6314, 0.0407], ["Ge", 0.6204, 0.3747, 0.045], ["Ge", 0.8922, 0.1305, 0.0414], ["Ge", 0.6419, 0.8747, 0.0419], ["Ge", 0.8903, 0.6479, 0.0468], ["Ge", 0.0287, 0.2551, 0.9998], ["Ge", 0.2301, 0.0264, 0.9968], ["Ge", 0.0102, 0.7526, 0.9925], ["Ge", 0.3027, 0.4659, 0.0056], ["Ge", 0.4644, 0.3079, 0.998], ["Ge", 0.8023, 0.9681, 0.0039], ["Ge", 0.5481, 0.73, 0.9982], ["Ge", 0.7494, 0.5209, 0.0161], ["Al", 0.558, 0.7163, 0.9069], ["Al", 0.0209, 0.2214, 0.6852], ["Ca", 0.0569, 0.4393, 0.7465], ["Ca", 0.2027, 0.2881, 0.5684], ["Al", 0.1476, 0.6238, 0.9377], ["O", 0.2699, 0.5236, 0.4709], ["O", 0.7062, 0.7827, 0.5984], ["O", 0.0506, 0.9608, 0.8253], ["O", 0.4606, 0.7913, 0.8746], ["Al", 0.4901, 0.2141, 0.624], ["O", 0.5795, 0.7279, 0.678], ["O", 0.5963, 0.1544, 0.8168], ["O", 0.697, 0.2574, 0.4624], ["Ca", 0.0058, 0.7262, 0.4936], ["Al", 0.8522, 0.6052, 0.8002], ["O", 0.0377, 0.5918, 0.9809], ["O", 0.1431, 0.4321, 0.6156], ["O", 0.4074, 0.9377, 0.5533], ["Al", 0.0091, 0.8103, 0.8293], ["Al", 0.3056, 0.7453, 0.8638], ["O", 0.8301, 0.2082, 0.8396], ["O", 0.9916, 0.3785, 0.6794], ["Al", 0.9998, 0.4661, 0.6342], ["O", 0.5049, 0.4883, 0.4827], ["O", 0.0204, 0.3414, 0.9584], ["Al", 0.5247, 0.7887, 0.7215], ["O", 0.6781, 0.0908, 0.8919], ["Ca", 0.3804, 0.0372, 0.4966], ["O", 0.3537, 0.6368, 0.8281], ["Al", 0.6346, 0.1267, 0.4812], ["O", 0.3558, 0.1418, 0.7428], ["Ca", 0.7747, 0.9213, 0.8799], ["Al", 0.7805, 0.1311, 0.9277], ["O", 0.5278, 0.0621, 0.6163], ["Ca", 0.4082, 0.9714, 0.9048], ["O", 0.3622, 0.1971, 0.5956], ["O", 0.1215, 0.2598, 0.7747], ["O", 0.3796, 0.6769, 0.5351], ["Ca", 0.6657, 0.1284, 0.5675], ["O", 0.2276, 0.5877, 0.7559], ["Al", 0.2133, 0.6066, 0.8064], ["Ca", 0.7953, 0.3026, 0.6547], ["Ca", 0.243, 0.8185, 0.5378], ["Al", 0.3615, 0.5292, 0.9128], ["O", 0.7964, 0.992, 0.6809], ["O", 0.9373, 0.7942, 0.8764], ["Al", 0.3759, 0.5308, 0.736], ["O", 0.2198, 0.1235, 0.5273], ["Al", 0.1476, 0.1926, 0.4882], ["O", 0.8551, 0.3935, 0.4355], ["O", 0.7053, 0.7315, 0.8913], ["Ca", 0.4041, 0.3085, 0.4987], ["O", 0.9297, 0.9097, 0.4586], ["Ca", 0.6846, 0.5368, 0.7336], ["Ca", 0.5084, 0.7699, 0.8072], ["Al", 0.4293, 0.145, 0.8244], ["O", 0.1222, 0.338, 0.5042], ["Ca", 0.7101, 0.4571, 0.4817], ["O", 0.4621, 0.3211, 0.6607], ["Al", 0.8138, 0.9046, 0.4936], ["O", 0.5103, 0.5701, 0.9129], ["Ca", 0.2705, 0.3793, 0.6655], ["Al", 0.8902, 0.0131, 0.6403], ["O", 0.8252, 0.4306, 0.9838], ["O", 0.7321, 0.0302, 0.5042], ["O", 0.2509, 0.8917, 0.8671], ["O", 0.734, 0.0494, 0.9674], ["Al", 0.1354, 0.4914, 0.4941], ["O", 0.6443, 0.8311, 0.7502], ["O", 0.1602, 0.763, 0.5966], ["O", 0.8781, 0.5138, 0.7618], ["O", 0.5125, 0.4674, 0.7561], ["O", 0.1141, 0.1289, 0.9867], ["O", 0.3039, 0.3822, 0.7309], ["O", 0.5245, 0.793, 0.9521], ["Ca", 0.0853, 0.9417, 0.9105], ["Al", 0.3754, 0.994, 0.7528], ["O", 0.3742, 0.9012, 0.44], ["Ca", 0.4872, 0.4508, 0.8235], ["Ca", 0.5146, 0.7632, 0.5708], ["O", 0.0144, 0.5441, 0.463], ["O", 0.2761, 0.0978, 0.8266], ["Al", 0.9494, 0.4829, 0.9513], ["O", 0.3335, 0.4358, 0.5434], ["Al", 0.8478, 0.6648, 0.8874], ["O", 0.789, 0.0109, 0.5998], ["O", 0.8399, 0.5624, 0.9247], ["O", 0.7661, 0.045, 0.7658], ["O", 0.4359, 0.1489, 0.8792], ["Ca", 0.6817, 0.4386, 0.9269], ["O", 0.2715, 0.5253, 0.9581], ["Al", 0.0493, 0.7562, 0.6346], ["O", 0.9247, 0.173, 0.7233], ["O", 0.6195, 0.2933, 0.609], ["Ca", 0.2549, 0.7692, 0.7266], ["O", 0.1024, 0.7737, 0.9495], ["O", 0.8813, 0.8456, 0.5363], ["O", 0.641, 0.6053, 0.9881], ["O", 0.9589, 0.1483, 0.6445], ["O", 0.4002, 0.2913, 0.8107], ["Al", 0.3718, 0.5473, 0.5084], ["O", 0.5997, 0.3353, 0.8725], ["O", 0.922, 0.0845, 0.9066], ["O", 0.2774, 0.1904, 0.458], ["O", 0.2655, 0.6516, 0.9025], ["Al", 0.9165, 0.2303, 0.882], ["O", 0.6759, 0.2036, 0.7045], ["O", 0.4809, 0.9913, 0.7921], ["O", 0.0579, 0.5283, 0.91], ["O", 0.1353, 0.4867, 0.8248], ["O", 0.3901, 0.7483, 0.6253], ["Ca", 0.6369, 0.9204, 0.649], ["O", 0.5361, 0.1724, 0.5177], ["Ca", 0.7663, 0.5989, 0.6277], ["O", 0.4122, 0.3521, 0.4302], ["O", 0.2584, 0.9113, 0.7745], ["O", 0.942, 0.8676, 0.6236], ["Al", 0.3807, 0.0387, 0.5925], ["O", 0.8648, 0.4364, 0.6114], ["O", 0.5126, 0.301, 0.9486], ["Al", 0.0298, 0.476, 0.862], ["Al", 0.7484, 0.8042, 0.7864], ["Al", 0.7838, 0.1027, 0.7179], ["Al", 0.2087, 0.9626, 0.8208], ["Ca", 0.5039, 0.2781, 0.7301], ["Al", 0.2374, 0.2415, 0.7403], ["Al", 0.2598, 0.8316, 0.6316], ["O", 0.1141, 0.601, 0.5304], ["Ca", 0.2134, 0.2924, 0.8341], ["O", 0.7029, 0.6542, 0.798], ["O", 0.2653, 0.9851, 0.9497], ["Al", 0.468, 0.6445, 0.6533], ["O", 0.0287, 0.3218, 0.8677], ["O", 0.1585, 0.7968, 0.6701], ["O", 0.1851, 0.8021, 0.4741], ["O", 0.3584, 0.3956, 0.8883], ["O", 0.8992, 0.7626, 0.7949], ["O", 0.537, 0.5535, 0.618], ["Al", 0.6814, 0.207, 0.8561], ["O", 0.1703, 0.222, 0.6941], ["O", 0.4257, 0.9045, 0.7141], ["O", 0.6485, 0.5899, 0.4365], ["O", 0.0403, 0.1255, 0.4597], ["O", 0.5397, 0.0573, 0.4493], ["Ca", 0.9526, 0.1366, 0.7882], ["O", 0.2792, 0.9762, 0.6225], ["O", 0.8961, 0.8628, 0.9792], ["O", 0.6822, 0.4621, 0.6726], ["O", 0.901, 0.5664, 0.8478], ["Ca", 0.2352, 0.5771, 0.5814], ["Al", 0.6379, 0.0212, 0.7932], ["Al", 0.4677, 0.2877, 0.8971], ["O", 0.6893, 0.8994, 0.8222], ["Al", 0.5723, 0.4176, 0.6395], ["O", 0.7484, 0.7735, 0.4735], ["O", 0.4386, 0.6892, 0.7485], ["O", 0.9794, 0.6222, 0.6423], ["Al", 0.8296, 0.8662, 0.584], ["O", 0.1404, 0.7299, 0.8261], ["O", 0.3728, 0.5648, 0.684], ["O", 0.807, 0.2795, 0.9167]]}, "structure_after_r2scan": {"lattice_angstrom": [[11.361, 0.0, 0.0], [0.0, 11.361, 0.0], [0.0, 0.0, 34.093]], "sites_fractional": [["Ge", 0.993, 0.0066, 0.4233], ["Ge", 0.2903, 0.2639, 0.414], ["Ge", 0.9728, 0.4804, 0.4139], ["Ge", 0.2508, 0.794, 0.4284], ["Ge", 0.4775, 0.9791, 0.4069], ["Ge", 0.7535, 0.2736, 0.4108], ["Ge", 0.4863, 0.5001, 0.4241], ["Ge", 0.7225, 0.7208, 0.4201], ["Ge", 0.1261, 0.3679, 0.379], ["Ge", 0.3731, 0.1233, 0.368], ["Ge", 0.1192, 0.8854, 0.378], ["Ge", 0.3589, 0.633, 0.3844], ["Ge", 0.612, 0.3881, 0.373], ["Ge", 0.8677, 0.1181, 0.3767], ["Ge", 0.6213, 0.8582, 0.3742], ["Ge", 0.873, 0.6315, 0.3751], ["Ge", 0.9992, 0.2451, 0.3357], ["Ge", 0.2431, 0.9966, 0.3323], ["Ge", 0.0027, 0.7538, 0.335], ["Ge", 0.247, 0.5014, 0.3374], ["Ge", 0.5029, 0.2519, 0.3318], ["Ge", 0.7449, 0.9944, 0.3346], ["Ge", 0.4893, 0.7387, 0.335], ["Ge", 0.75, 0.5031, 0.3335], ["Ge", 0.125, 0.125, 0.2916], ["Ge", 0.375, 0.375, 0.2916], ["Ge", 0.125, 0.625, 0.2916], ["Ge", 0.375, 0.875, 0.2916], ["Ge", 0.625, 0.125, 0.2916], ["Ge", 0.875, 0.375, 0.2916], ["Ge", 0.625, 0.625, 0.2916], ["Ge", 0.875, 0.875, 0.2916], ["Ge", 0.0, 0.0, 0.2499], ["Ge", 0.25, 0.25, 0.2499], ["Ge", 0.0, 0.5, 0.2499], ["Ge", 0.25, 0.75, 0.2499], ["Ge", 0.5, 0.0, 0.2499], ["Ge", 0.75, 0.25, 0.2499], ["Ge", 0.5, 0.5, 0.2499], ["Ge", 0.75, 0.75, 0.2499], ["Ge", 0.125, 0.375, 0.2083], ["Ge", 0.375, 0.125, 0.2083], ["Ge", 0.125, 0.875, 0.2083], ["Ge", 0.375, 0.625, 0.2083], ["Ge", 0.625, 0.375, 0.2083], ["Ge", 0.875, 0.125, 0.2083], ["Ge", 0.625, 0.875, 0.2083], ["Ge", 0.875, 0.625, 0.2083], ["Ge", 0.0, 0.25, 0.1666], ["Ge", 0.25, 0.0, 0.1666], ["Ge", 0.0, 0.75, 0.1666], ["Ge", 0.25, 0.5, 0.1666], ["Ge", 0.5, 0.25, 0.1666], ["Ge", 0.75, 0.0, 0.1666], ["Ge", 0.5, 0.75, 0.1666], ["Ge", 0.75, 0.5, 0.1666], ["Ge", 0.125, 0.125, 0.125], ["Ge", 0.375, 0.375, 0.125], ["Ge", 0.125, 0.625, 0.125], ["Ge", 0.375, 0.875, 0.125], ["Ge", 0.625, 0.125, 0.125], ["Ge", 0.875, 0.375, 0.125], ["Ge", 0.625, 0.625, 0.125], ["Ge", 0.875, 0.875, 0.125], ["Ge", 0.0068, 0.997, 0.0822], ["Ge", 0.2534, 0.2455, 0.083], ["Ge", 0.0023, 0.5005, 0.0829], ["Ge", 0.2523, 0.7509, 0.0811], ["Ge", 0.5007, 0.0015, 0.0798], ["Ge", 0.7515, 0.2445, 0.0818], ["Ge", 0.4991, 0.5024, 0.085], ["Ge", 0.7512, 0.7497, 0.0862], ["Ge", 0.132, 0.3753, 0.0421], ["Ge", 0.3742, 0.1292, 0.0353], ["Ge", 0.127, 0.8707, 0.0371], ["Ge", 0.3864, 0.6299, 0.0397], ["Ge", 0.6162, 0.3722, 0.0441], ["Ge", 0.8896, 0.1278, 0.0395], ["Ge", 0.6363, 0.8704, 0.0419], ["Ge", 0.884, 0.6395, 0.0448], ["Ge", 0.0276, 0.2453, 0.9959], ["Ge", 0.2272, 0.0194, 0.9932], ["Ge", 1.0, 0.7462, 0.9912], ["Ge", 0.2955, 0.4641, 0.0059], ["Ge", 0.4556, 0.3059, 0.9991], ["Ge", 0.7949, 0.9635, 0.0042], ["Ge", 0.5442, 0.7275, 0.9966], ["Ge", 0.7406, 0.5165, 0.0133], ["Al", 0.5522, 0.7136, 0.9048], ["Al", 0.996, 0.2082, 0.681], ["Ca", 0.0305, 0.4244, 0.744], ["Ca", 0.1888, 0.2911, 0.5658], ["Al", 0.1342, 0.6133, 0.9362], ["O", 0.2499, 0.5069, 0.4663], ["O", 0.6843, 0.7642, 0.5924], ["O", 0.0236, 0.9509, 0.8138], ["O", 0.4493, 0.7918, 0.8739], ["Al", 0.4661, 0.2066, 0.6215], ["O", 0.5441, 0.7119, 0.6701], ["O", 0.5518, 0.1186, 0.8199], ["O", 0.6934, 0.2581, 0.4593], ["Ca", 0.006, 0.7075, 0.4975], ["Al", 0.8257, 0.5842, 0.7977], ["O", 0.0251, 0.582, 0.9778], ["O", 0.1224, 0.4261, 0.6103], ["O", 0.413, 0.9356, 0.5496], ["Al", 0.9845, 0.7988, 0.8185], ["Al", 0.3017, 0.7416, 0.8651], ["O", 0.7931, 0.1741, 0.8372], ["O", 0.98, 0.3678, 0.6752], ["Al", 0.9796, 0.4581, 0.6305], ["O", 0.4934, 0.4986, 0.4783], ["O", 0.0049, 0.33, 0.9547], ["Al", 0.4945, 0.7714, 0.715], ["O", 0.6468, 0.0623, 0.893], ["Ca", 0.3868, 0.031, 0.4939], ["O", 0.3238, 0.6382, 0.8259], ["Al", 0.6357, 0.1239, 0.4784], ["O", 0.3382, 0.1282, 0.7375], ["Ca", 0.7696, 0.9152, 0.8687], ["Al", 0.7593, 0.1084, 0.9261], ["O", 0.5036, 0.0545, 0.6169], ["Ca", 0.4433, 0.9726, 0.9126], ["O", 0.3482, 0.1859, 0.5876], ["O", 0.0959, 0.2406, 0.7694], ["O", 0.351, 0.6783, 0.5297], ["Ca", 0.6461, 0.1233, 0.5678], ["O", 0.2039, 0.5592, 0.7529], ["Al", 0.1877, 0.5957, 0.8027], ["Ca", 0.7717, 0.3022, 0.6549], ["Ca", 0.2154, 0.8699, 0.542], ["Al", 0.3519, 0.5276, 0.9134], ["O", 0.7629, 0.987, 0.6771], ["O", 0.9278, 0.7811, 0.8682], ["Al", 0.3465, 0.5166, 0.732], ["O", 0.1996, 0.0701, 0.5194], ["Al", 0.1464, 0.1699, 0.4853], ["O", 0.847, 0.3915, 0.4278], ["O", 0.6974, 0.7307, 0.8878], ["Ca", 0.4145, 0.3136, 0.4975], ["O", 0.9329, 0.9098, 0.4576], ["Ca", 0.6516, 0.5387, 0.7318], ["Ca", 0.477, 0.7543, 0.801], ["Al", 0.3946, 0.1447, 0.8301], ["O", 0.1098, 0.3118, 0.5024], ["Ca", 0.7117, 0.4638, 0.4754], ["O", 0.4302, 0.3143, 0.656], ["Al", 0.8132, 0.8964, 0.4909], ["O", 0.5011, 0.5686, 0.9104], ["Ca", 0.2373, 0.3691, 0.6631], ["Al", 0.8587, 0.0043, 0.6371], ["O", 0.8122, 0.4255, 0.9799], ["O", 0.7326, 0.0236, 0.4981], ["O", 0.2112, 0.8626, 0.8572], ["O", 0.7174, 0.0423, 0.9689], ["Al", 0.1209, 0.4661, 0.4923], ["O", 0.6309, 0.7717, 0.7399], ["O", 0.1254, 0.7583, 0.5923], ["O", 0.8497, 0.4956, 0.7582], ["O", 0.4821, 0.4599, 0.7538], ["O", 0.1143, 0.123, 0.9796], ["O", 0.2806, 0.361, 0.7265], ["O", 0.5226, 0.7921, 0.9501], ["Ca", 0.0755, 0.9234, 0.9058], ["Al", 0.3615, 0.9785, 0.7424], ["O", 0.3695, 0.8999, 0.4364], ["Ca", 0.4641, 0.4417, 0.8226], ["Ca", 0.4896, 0.746, 0.5684], ["O", 0.0001, 0.5286, 0.4617], ["O", 0.2546, 0.0805, 0.8249], ["Al", 0.9374, 0.4746, 0.9486], ["O", 0.3185, 0.4318, 0.538], ["Al", 0.8354, 0.6569, 0.8833], ["O", 0.7637, 0.9973, 0.5951], ["O", 0.8286, 0.5518, 0.9201], ["O", 0.7268, 0.0474, 0.7606], ["O", 0.4054, 0.1457, 0.8832], ["Ca", 0.6704, 0.4259, 0.9246], ["O", 0.2617, 0.5206, 0.958], ["Al", 0.021, 0.7486, 0.6323], ["O", 0.8907, 0.1703, 0.7177], ["O", 0.5957, 0.285, 0.6069], ["Ca", 0.2, 0.7508, 0.7297], ["O", 0.0874, 0.7646, 0.9469], ["O", 0.8699, 0.8336, 0.5342], ["O", 0.6374, 0.6053, 0.9849], ["O", 0.9315, 0.1376, 0.6402], ["O", 0.3701, 0.2848, 0.812], ["Al", 0.3479, 0.5482, 0.5039], ["O", 0.5764, 0.3161, 0.8705], ["O", 0.8972, 0.0647, 0.9019], ["O", 0.2859, 0.1939, 0.4605], ["O", 0.2547, 0.6475, 0.9024], ["Al", 0.8862, 0.2108, 0.8777], ["O", 0.6444, 0.2014, 0.6976], ["O", 0.4726, 0.9443, 0.7763], ["O", 0.0476, 0.5162, 0.9071], ["O", 0.1156, 0.4759, 0.824], ["O", 0.3512, 0.7274, 0.6192], ["Ca", 0.6003, 0.9084, 0.6504], ["O", 0.5361, 0.1681, 0.5142], ["Ca", 0.7435, 0.5927, 0.6274], ["O", 0.415, 0.3516, 0.4251], ["O", 0.2382, 0.9101, 0.7655], ["O", 0.9117, 0.8571, 0.6221], ["Al", 0.3705, 0.0292, 0.5887], ["O", 0.8424, 0.4291, 0.6093], ["O", 0.4986, 0.2996, 0.9488], ["Al", 0.0079, 0.463, 0.8603], ["Al", 0.7158, 0.7734, 0.7817], ["Al", 0.7488, 0.1004, 0.713], ["Al", 0.1848, 0.9487, 0.8127], ["Ca", 0.4757, 0.2722, 0.7254], ["Al", 0.2137, 0.2208, 0.7352], ["Al", 0.2305, 0.8204, 0.6281], ["O", 0.0916, 0.5665, 0.5293], ["Ca", 0.1786, 0.2786, 0.8285], ["O", 0.6733, 0.6271, 0.7987], ["O", 0.2714, 0.9701, 0.9476], ["Al", 0.4322, 0.6273, 0.6481], ["O", 0.9929, 0.3078, 0.862], ["O", 0.1324, 0.7908, 0.6669], ["O", 0.177, 0.7944, 0.4725], ["O", 0.3456, 0.3969, 0.888], ["O", 0.8652, 0.7424, 0.7894], ["O", 0.5018, 0.5391, 0.612], ["Al", 0.6467, 0.1804, 0.8566], ["O", 0.1454, 0.1975, 0.6892], ["O", 0.4176, 0.8994, 0.701], ["O", 0.643, 0.5876, 0.4292], ["O", 0.0582, 0.1263, 0.4459], ["O", 0.5402, 0.0584, 0.4451], ["Ca", 0.9206, 0.1222, 0.7823], ["O", 0.2516, 0.9556, 0.6071], ["O", 0.8881, 0.8603, 0.9785], ["O", 0.6519, 0.4587, 0.6694], ["O", 0.8818, 0.5519, 0.8447], ["Ca", 0.2186, 0.5805, 0.5782], ["Al", 0.6076, 0.0048, 0.7891], ["Al", 0.4457, 0.2853, 0.8987], ["O", 0.6663, 0.8808, 0.8143], ["Al", 0.544, 0.41, 0.6365], ["O", 0.7516, 0.7656, 0.4683], ["O", 0.3982, 0.6823, 0.742], ["O", 0.9565, 0.6128, 0.6399], ["Al", 0.8057, 0.8527, 0.581], ["O", 0.1, 0.7193, 0.7997], ["O", 0.343, 0.5449, 0.6794], ["O", 0.779, 0.2565, 0.913]]}, "definitions": "The barrier for holes is the channel's valence edge less the insulator's, and that for electrons is the insulator's conduction edge less the channel's. By our own rule, the glass's valence edge passes over one filled level for every 20 anions, which in oxides usually puts it 0.2 to 0.7 eV under the highest, and with nitrogen can put it further. Its conduction edge passes over up to as many empty levels that are spread over fewer than ten atoms.", "run_times": ["r²SCAN and HSE06 on the channel's crystal in our DFT code (8 atoms): 44 s on 16 vCPUs (Intel Xeon).", "melt, quench and vibrations of the glass with PET-MAD, 6 runs (115 atoms): 2,714 to 8,484 s each on 4 vCPUs (AMD EPYC).", "r²SCAN relaxation of the glass in our DFT code, 6 runs (115 atoms): 103 to 380 s each on 16 vCPUs (AMD EPYC, Intel Xeon).", "levels of the glass in our DFT code, once with HSE06 and twice with dielectric-dependent PBE0, 6 runs (115 atoms): 197 to 491 s each on 16 vCPUs (AMD EPYC, Intel Xeon).", "melt and quench of the insulator on the channel with PET-MAD, 10 runs (249 atoms): 750 to 1,465 s each on 16 vCPUs (AMD EPYC, Intel Xeon).", "r²SCAN relaxation of the stack in our DFT code, 10 runs (249 atoms): 299 to 628 s each on 16 vCPUs (AMD EPYC, Intel Xeon)."]}